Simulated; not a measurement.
{"formula": "Ge2SiAs3", "space_group": "C2/m", "property": "band gap", "method": {"name": "HSE06, without phonons or spin–orbit coupling, but for the values that name the coupling", "program": "dft", "known_error": "In our tests on 150 semiconductors to which it gave 1 to 4 eV, HSE06 missed the measured gap by 0.3 eV on average, and was up to about 1 eV too narrow in ionic ones."}, "notes": ["Coordinates of k are in the reciprocal axes of the conventional cell."], "caution": "The crystal's structure or ground state is in some doubt; see the notes after the results.", "values": {"band_gap_eV": 1.04, "gap_type": "direct", "valence_top_at": "zone-boundary point k = (1, 0, −0.5)", "conduction_bottom_at": "zone-boundary point k = (1, 0, −0.5)", "least_direct_gap_eV": 1.04, "band_gap_with_spin_orbit_eV": 1.03}, "structure": {"cell": {"a": 16.155, "b": 3.739, "c": 9.64, "beta": 105.27}, "sites": [["Ge", "4i", 0.1294, 0, 0.4183], ["Ge", "4i", 0.2409, 0, 0.2891], ["Si", "4i", 0.4342, 0, 0.912], ["As", "4i", 0.1491, 0, 0.043], ["As", "4i", 0.1586, 0, 0.6806], ["As", "4i", 0.4659, 0, 0.6813]], "relaxed_in": "r²SCAN+rVV10", "starting_structure": "a calculated one from the Open Quantum Materials Database"}, "ground_state": {"method": "r²SCAN+rVV10", "program": "dft", "energy_above_hull_meV_per_atom": 7, "band_gap_eV": 0.72, "magnetic_order": "none"}, "notes_on_the_results": {"notes": ["The valence bands are as high at a point near k = (1, 0.03, −0.29), to within 0.01 eV.", "The gap with spin–orbit coupling is HSE06's, less the 0.01 eV that the coupling takes from the gap in r²SCAN on this structure.", "The remaining notes are on the crystal's structure and ground state.", "Another structure of this formula, one from OQMD in space group C2/m too but with its atoms arranged differently, lies 5 meV per atom below the crystal."]}, "run_times": {"this_property": ["HSE06 single point with band energies (12 atoms, 60 k-points, bands at 5 k-points): 28 s on 16 vCPUs (AMD EPYC).", "r²SCAN single point, 2 runs (12 atoms): 8 s (36 k-points) and 20 s (144 k-points) on 4 vCPUs (AMD EPYC).", "r²SCAN single point with band energies, 2 runs (12 atoms, 96 k-points): 8 s (bands at 140 k-points) and 8 s (bands at 48 k-points) on 16 vCPUs (AMD EPYC).", "r²SCAN single point with band energies, 2 runs (12 atoms, 96 k-points): 17 s (bands at 15 k-points) and 23 s (bands at 30 k-points) on 4 vCPUs.", "r²SCAN+SOC single point with band energies (12 atoms, 60 k-points, with a search for the band edges over many further k-points): 17 s on 16 vCPUs (AMD EPYC).", "Together these used 21 vCPU-minutes.", "Of these, the runs added for a study of the band edges with spin–orbit coupling (methods run: r²SCAN, r²SCAN+SOC) used 13 vCPU-minutes.", "A calculation may also rest on runs that weren't added for it."]}}